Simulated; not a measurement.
{"formula": "MnCr2F8", "space_group": "I-42m", "property": "effective masses", "method": {"name": "r²SCAN+U without spin–orbit coupling or phonons, as the bare bands' conductivity masses, averaged over each edge's carriers at 300 K", "program": "The DFT code and BoltzTraP2 26.3.1"}, "notes": ["A carrier's mass is the harmonic mean over directions.", "The distance to the next band is the least at one k-point, among the states within 0.1 eV of the edge.", "A density-of-states mass is that of one band with both spins which would hold as many carriers.", "The moments are held in their order, which a real crystal may have lost at 300 K. Another order, even of nearly the same energy, can halve or double a heavy mass.", "These masses can depend strongly on the U, and with the same U two codes differed by a quarter in one of our tests. Real carriers in such a crystal may hop as small polarons, which are left out.", "Coordinates of k are in the reciprocal axes of the conventional cell.", "The remaining notes are on the crystal's structure and ground state.", "In our tests on five chlorides and bromides, the gap in r²SCAN with a U was up to 1.5 eV too narrow. We have tested no fluoride, whose gap may be several eV too narrow.", "r²SCAN+U can choose the wrong magnetic order, or give one to a crystal that really has none."], "caution": "Some of these results are doubtful; see the notes after them.", "values": {"electron_mass_mₑ": 3.6, "electron_masses_by_direction_mₑ": {"in the ab plane": 3.4, "along c": 3.9}, "electron_density_of_states_mass_mₑ": 4.4, "effective_density_of_conduction_states_at_300_K_per_cm3": 2.3e+20, "conduction_bottom_at": "near k = (0.19, 0.19, 0)", "distance_to_the_next_conduction_band_of_its_spin_eV": 0.32, "distance_to_the_conduction_bottom_of_the_other_spin_eV": 1.28, "hole_mass_mₑ": 7.8, "hole_masses_by_direction_mₑ": {"in the ab plane": 5.7, "along c": 32}, "hole_density_of_states_mass_mₑ": 9.5, "effective_density_of_valence_states_at_300_K_per_cm3": 7.3e+20, "valence_top_at": "near k = (0.54, 0, 0)", "distance_to_the_next_valence_band_of_its_spin_eV": 0.01, "distance_to_the_valence_top_of_the_other_spin_eV": 1.98}, "structure": {"cell": {"a": 4.639, "c": 11.409}, "sites": [["Mn", "2a", 0, 0, 0], ["Cr", "4e", 0, 0, 0.3147], ["F", "8i", 0.2049, 0.2049, 0.1889], ["F", "8i", 0.2131, 0.2131, 0.4237]], "relaxed_in": "r²SCAN+U (U = 1.7 eV on Mn and 1 eV on Cr)", "starting_structure": "a calculated one from the Open Quantum Materials Database"}, "ground_state": {"method": "r²SCAN+U", "program": "dft", "energy_above_hull_meV_per_atom": 42, "magnetic_order": "ferromagnetic", "kind_of_order_is_decided_in_this_method": false}, "notes_on_the_results": {"notes": ["HSE06 puts the valence top at zone-boundary point k = (0.5, 0.5, 0), so the holes' masses may differ from these.", "The remaining notes are on the crystal's structure and ground state.", "The magnetic order is undecided, since the lowest states are too close to rank with confidence.", "The gap depends on the order: in r²SCAN+U and on the same k-points, another state, with opposed spins and no net moment, has a gap that is 0.22 eV wider."], "on_the_method": {"known_error": "We have no test on magnets or on bands as narrow as its electrons' and holes', whose masses depend strongly on the functional and the U, and whose real carriers often hop as small polarons."}}, "run_times": {"this_property": ["r²SCAN+U single point with band energies, 4 runs (11 atoms, 8×8×8 k-mesh, spin-polarised): from 14 s (bands at 60 k-points) to 36 s (bands at 320 k-points) on 16 vCPUs (AMD EPYC), summing to 1.9 min.", "r²SCAN+U single point with band energies, 2 runs (11 atoms, 8×8×8 k-mesh, spin-polarised): 23 s (bands at 1 k-point) and 25 s (bands at 14 k-points) on 4 vCPUs (AMD EPYC).", "BoltzTraP2, band interpolation and Boltzmann transport (11 atoms, 8 bands, 313 irreducible k-points): 8 s on 4 vCPUs (AMD EPYC).", "Together these used 34 vCPU-minutes."]}}